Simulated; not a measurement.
{"material": "Ce(111) on Ta₂O₅(100) (B-type pentoxide structure)", "family": "metal films on ceramics with which they would react", "design": {"metal": "Ce(111)", "substrate": "Ta2O5(100)"}, "interface": "Ce(111) on Ta₂O₅(100) (B-type pentoxide structure)", "metal_structure": "fcc", "model": "A clean film on a clean face, at 0 K. It is strained to a common cell with at least six of its atoms to a layer, and never to a smaller one or a multiple of that, even where the two lattices match, so it usually meets the face at many different sites. The work of adhesion is the work to part them, or twice the metal's surface energy if that is less. The contact angle follows from it by the Young–Dupré equation.", "method": "r²SCAN+rVV10 with PAW at 450 eV, in the DFT code. The learned potential PET-MAD searched for the face's reconstruction and the film's placing, and DFT relaxed the lowest that it found, with the ceramic's lower half held and the film's outer layers rigid. There is no dipole correction. Each material's crystal and surface energy, and an insulator's band edges, were calculated once beforehand, and aren't among this design's timed runs.", "check_against_measurements": {"summary": "This method failed its check. On 45 pairs that would react, changes in the work of adhesion were 1.3 J/m² from those of liquid drops, mostly read at second hand, where 0.45 was allowed and predicting none gives 0.94. Under half of the large changes had the right sign. The drops' works were divided by 0.78, for temperature. A real drop lies on the products of its reaction, while this film lies on the unreacted crystal. The angle was not scored, and the height and any barrier are unchecked.", "properties": {}}, "warnings": ["A barrier below about 1 eV may be no barrier at all, since r²SCAN's Fermi level stops near its own conduction edge, which lies up to 0.8 eV below HSE06's.", "There is no Hubbard U, and no spin unless the metal is a magnet, so electrons that pass to the oxide's cations are poorly described."], "work_of_adhesion_J_per_m2": 2.24, "work_to_part_J_per_m2": 2.24, "work_to_part_before_sides_relax_J_per_m2": 4.33, "work_to_part_by_PET_MAD_J_per_m2": 1.88, "given_back_as_sides_relax_J_per_m2": {"film": 0.35, "ceramic": 1.73}, "contact_angle_degrees": 56, "metal_surface_energy_J_per_m2": 1.44, "ceramic_surface_energy_mean_of_both_faces_J_per_m2": 1.26, "first_layer_above_highest_ceramic_atom_angstrom": 1.59, "first_layer_to_nearest_ceramic_atom": {"Ce–O": {"least_angstrom": 2.31, "mean_angstrom": 2.36, "film_atoms": 6, "film_atoms_near_the_least": 6, "near_means_within_angstrom": 0.35}, "Ce–Ta": {"least_angstrom": 3.15, "mean_angstrom": 3.29, "film_atoms": 6, "film_atoms_near_the_least": 5, "near_means_within_angstrom": 0.35}}, "in_the_top_angstrom_of_a_cell_of_the_bare_face": "4 O and 2 Ta", "area_angstrom2": 53.4, "film_principal_strains": [-0.0113, -0.026], "angle_as_laid_between_film_shortest_in_plane_bond_and_face_shortest_repeat_degrees": 0.0, "k_mesh": [5, 3, 1], "electron_barrier_with_HSE06_edges_eV": 0.24, "ceramic_HSE06_gap_on_its_mesh_eV": 4.79, "barrier_range_over_the_middle_atoms_eV": 0.45, "barrier_definition": "The bulk's HSE06 conduction edge, lined up on the electrostatic potential at the slab's middle atoms, less the slab's r²SCAN+rVV10 Fermi level. The range is the span of those atoms' line-ups. That span is between single sites of a thin, relaxed slab, and isn't the mean's error. In 173 test designs the innermost atoms alone moved the mean by at most about 0.25 eV.", "bulk_HSE06_and_r2SCAN_edges_seconds_on_16_CPUs": 100, "crystals": ["Ta₂O₅ is indexed in C2/c, with a = 12.782 Å, b = 4.846 Å, c = 5.512 Å, β = 104.2°, as DFT relaxed it. It started from the Crystallography Open Database's entry 1528678, of Nb2O5, which PET-MAD relaxed first."], "structure_relaxed_by_PET_MAD": {"cell_angstrom": [[0.0, 5.512, 0.0], [-9.691, 0.0, 0.0], [0.0, 0.0, 32.583]], "elements": ["O", "O", "O", "O", "Ta", "Ta", "Ta", "Ta", "O", "O", "O", "O", "O", "O", "O", "O", "O", "O", "O", "O", "Ta", "Ta", "Ta", "Ta", "O", "O", "O", "O", "O", "O", "O", "O", "Ta", "Ta", "Ta", "Ta", "O", "O", "O", "O", "O", "O", "O", "O", "O", "O", "O", "O", "Ta", "Ta", "Ta", "Ta", "O", "O", "O", "O", "Ce", "Ce", "Ce", "Ce", "Ce", "Ce", "Ce", "Ce", "Ce", "Ce", "Ce", "Ce", "Ce", "Ce", "Ce", "Ce", "Ce", "Ce", "Ce", "Ce", "Ce", "Ce", "Ce", "Ce"], "positions_angstrom": [[-4.699, 0.429, 5.5], [-9.545, 0.429, 5.5], [-0.143, 3.185, 5.5], [-4.989, 3.185, 5.5], [-3.766, 4.433, 6.303], [-8.612, 4.433, 6.303], [-1.078, 1.677, 6.302], [-5.924, 1.677, 6.302], [-2.555, 2.927, 6.341], [-7.401, 2.927, 6.341], [-2.287, 0.17, 6.339], [-7.133, 0.17, 6.339], [-4.359, 4.53, 8.094], [-9.205, 4.53, 8.094], [-0.487, 1.773, 8.094], [-5.333, 1.773, 8.094], [-2.145, 3.645, 9.439], [-6.991, 3.645, 9.439], [-2.701, 0.889, 9.439], [-7.547, 0.889, 9.439], [-1.196, 2.117, 9.828], [-6.042, 2.117, 9.828], [-3.649, 4.873, 9.827], [-8.495, 4.873, 9.827], [-0.35, 0.32, 10.637], [-5.196, 0.32, 10.637], [-4.496, 3.076, 10.637], [-9.341, 3.076, 10.637], [-2.071, 2.005, 11.774], [-6.928, 1.995, 11.775], [-2.764, 4.752, 11.774], [-7.62, 4.763, 11.774], [-1.218, 0.186, 12.524], [-6.068, 0.188, 12.554], [-3.626, 2.945, 12.551], [-8.477, 2.944, 12.524], [-0.273, 4.192, 13.003], [-5.116, 4.186, 12.976], [-4.576, 1.431, 12.974], [-9.419, 1.436, 13.004], [-2.959, 3.284, 14.34], [-7.712, 3.332, 14.269], [-1.979, 0.575, 14.269], [-6.73, 0.526, 14.344], [-4.617, 5.251, 16.081], [-9.347, 5.388, 15.942], [-0.329, 2.633, 15.938], [-5.068, 2.496, 16.091], [-3.533, 3.722, 16.093], [-8.411, 3.7, 15.979], [-1.263, 0.946, 15.976], [-6.154, 0.966, 16.099], [-2.658, 1.951, 17.023], [-7.67, 1.98, 16.819], [-2.014, 4.738, 16.809], [-7.022, 4.707, 17.03], [-7.294, 8.361, 19.006], [-5.292, 5.164, 18.822], [-10.646, 8.473, 18.477], [-8.737, 5.711, 18.486], [-14.087, 7.925, 18.819], [-12.073, 5.616, 18.991], [-7.269, 4.179, 21.4], [-5.632, 6.875, 21.885], [-10.256, 4.32, 21.633], [-9.139, 7.094, 21.611], [-13.758, 4.141, 21.871], [-12.069, 6.947, 21.38], [-7.258, 6.157, 24.415], [-5.643, 3.401, 24.415], [-10.488, 6.157, 24.415], [-8.873, 3.401, 24.415], [-13.719, 6.157, 24.415], [-12.104, 3.401, 24.415], [-7.258, 7.994, 27.083], [-5.643, 5.238, 27.083], [-10.488, 7.994, 27.083], [-8.873, 5.238, 27.083], [-13.719, 7.994, 27.083], [-12.104, 5.238, 27.083]]}, "structure_relaxed_by_DFT": {"cell_angstrom": [[0.0, 5.512, 0.0], [-9.691, 0.0, 0.0], [0.0, 0.0, 32.583]], "elements": ["O", "O", "O", "O", "Ta", "Ta", "Ta", "Ta", "O", "O", "O", "O", "O", "O", "O", "O", "O", "O", "O", "O", "Ta", "Ta", "Ta", "Ta", "O", "O", "O", "O", "O", "O", "O", "O", "Ta", "Ta", "Ta", "Ta", "O", "O", "O", "O", "O", "O", "O", "O", "O", "O", "O", "O", "Ta", "Ta", "Ta", "Ta", "O", "O", "O", "O", "Ce", "Ce", "Ce", "Ce", "Ce", "Ce", "Ce", "Ce", "Ce", "Ce", "Ce", "Ce", "Ce", "Ce", "Ce", "Ce", "Ce", "Ce", "Ce", "Ce", "Ce", "Ce", "Ce", "Ce"], "positions_angstrom": [[-4.699, 0.429, 5.5], [-9.545, 0.429, 5.5], [-0.143, 3.185, 5.5], [-4.989, 3.185, 5.5], [-3.766, 4.433, 6.303], [-8.612, 4.433, 6.303], [-1.078, 1.677, 6.302], [-5.924, 1.677, 6.302], [-2.555, 2.927, 6.341], [-7.401, 2.927, 6.341], [-2.287, 0.17, 6.339], [-7.133, 0.17, 6.339], [-4.359, 4.53, 8.094], [-9.205, 4.53, 8.094], [-0.487, 1.773, 8.094], [-5.333, 1.773, 8.094], [-2.145, 3.645, 9.439], [-6.991, 3.645, 9.439], [-2.701, 0.889, 9.439], [-7.547, 0.889, 9.439], [-1.196, 2.117, 9.828], [-6.042, 2.117, 9.828], [-3.649, 4.873, 9.827], [-8.495, 4.873, 9.827], [-0.35, 0.32, 10.637], [-5.196, 0.32, 10.637], [-4.496, 3.076, 10.637], [-9.341, 3.076, 10.637], [-2.149, 1.971, 11.707], [-7.01, 1.958, 11.713], [-2.692, 4.722, 11.707], [-7.535, 4.717, 11.711], [-1.236, 0.25, 12.526], [-6.083, 0.248, 12.548], [-3.612, 3.005, 12.535], [-8.465, 3.002, 12.536], [0.018, 4.49, 13.138], [-4.841, 4.466, 13.159], [-4.833, 1.696, 13.106], [-9.725, 1.735, 13.173], [-2.627, 3.218, 14.174], [-7.442, 3.227, 14.158], [-2.267, 0.46, 14.144], [-7.081, 0.472, 14.191], [-4.713, 6.194, 15.659], [-9.493, 6.223, 15.66], [-0.228, 3.477, 15.596], [-5.039, 3.433, 15.673], [-3.513, 4.704, 15.454], [-8.311, 4.66, 15.45], [-1.386, 1.892, 15.428], [-6.25, 1.952, 15.504], [-2.628, 3.034, 16.608], [-7.591, 3.004, 16.579], [-2.197, 5.782, 16.552], [-7.09, 5.771, 16.654], [-7.278, 9.366, 18.701], [-5.218, 6.066, 18.131], [-10.516, 9.474, 17.836], [-8.883, 6.597, 18.004], [-14.141, 8.838, 18.146], [-12.082, 6.691, 18.666], [-7.088, 4.587, 21.219], [-5.623, 7.39, 21.028], [-10.332, 4.452, 20.472], [-8.899, 7.404, 20.698], [-13.514, 4.634, 20.996], [-12.069, 7.359, 21.219], [-7.161, 6.547, 23.726], [-5.546, 3.791, 23.726], [-10.392, 6.547, 23.726], [-8.777, 3.791, 23.726], [-13.622, 6.547, 23.726], [-12.007, 3.791, 23.726], [-7.161, 8.384, 26.394], [-5.546, 5.628, 26.394], [-10.392, 8.384, 26.394], [-8.777, 5.628, 26.394], [-13.622, 8.384, 26.394], [-12.007, 5.628, 26.394]]}, "notes_on_the_results": {"warnings": ["Relaxed from where they part, the two sides would give 2.63 J/m². The work to part is less, since a side lies lower when it's relaxed as it was first made.", "By PET-MAD's energies of known phases, these two would react, by 0.79 eV an atom. This is their contact before any new phase has grown."]}, "run_times": ["search of a film's placings with PET-MAD (80 atoms): 82 s on 16 vCPUs (AMD EPYC).", "r²SCAN+rVV10 relaxation of a slab, 8 runs (24 to 80 atoms): 1,128 to 6,063 s each on 16 vCPUs (AMD EPYC, Intel Xeon).", "r²SCAN+rVV10 relaxation of a slab, 3 runs (56 atoms): 52 to 562 s each on 16 vCPUs (AMD EPYC, Intel Xeon).", "r²SCAN+rVV10 levels of a slab (80 atoms): 1,475 s on 16 vCPUs (Intel Xeon)."]}